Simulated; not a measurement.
{"material": "amorphous La₀.₇Mg₀.₃O₁.₃₅ on 4H-SiC", "family": "amorphous insulators on GaN and silicon carbide", "design": {"channel": "4H-SiC", "host": "La", "guest": "Mg", "share": 0.3, "nitrogen": 0}, "what": "one periodic stack of amorphous La₀.₇Mg₀.₃O₁.₃₅ and 4H-SiC(0001), with two interfaces", "formula": "La28Mg12C120H24O66Si120", "method": "Quenched from the melt with the learned potential PET-MAD, and partly relaxed in r²SCAN with the channel's inner planes held. The barriers use this stack's line-up, HSE06 edges for the channel, and dielectric-dependent PBE0 edges for the vibrating glass. The channel is two mirrored halves, whose backs are capped with hydrogen and face each other across a gap.", "check_against_measurements": {"summary": "Barriers for holes were compared with 18 photoemission values from three groups, mostly of simple oxides on GaN. A change of insulator within one group's values was 0.63 eV off, against 1.03 eV for predicting no change, but among the metal oxides alone it was hardly better than predicting no change. Barriers for electrons failed the same check (1.6 eV off, no better than no change), and oxynitrides, the interface's own dipole and the other properties are unchecked.", "properties": {"barrier for holes": {"bar": "missed, with an error in a change of 0.63 eV, where 0.5 was allowed and predicting no change gives 1.03", "least_change_taken_as_resolved": "0.65 eV"}}, "failed": {"barrier for electrons": "an error in a change of 1.63 eV, against a bar of 0.50 and 1.60 for predicting no change"}}, "known_limit": "Against 12 measured cases on GaN and SiC, ten of this method's conduction edges were within about 0.8 eV, as often high as low. MgO's was about 3 eV too low, and that of an oxide of Al and Ti 1.5 eV too high. So a change in the barrier for electrons between insulators was no better than predicting none.", "caveats": ["By our own rule, a cell is partly crystallised if its cations' strongest Bragg peak is over half a perfect crystal's. Glassy ones have 0.15 to 0.4 of it, and some lie between.", "The hybrid's gaps of these glasses can miss those of real films by about 2 eV either way. Silica's is 9.9 eV against a measured 8.9 (Afanas'ev and Stesmans, 2000), and MgO's barriers on GaN are 2.3 eV for holes and 0.1 for electrons, against a measured 1.2 and 2.8 (Supardan and colleagues, 2019)."], "quench_ps": 13.8, "partly_crystallised": false, "strongest_bragg_peak_of_the_cations": 0.445, "barriers_ev": {"electrons": 0.408, "holes": 1.643}, "r2scan_gap_at_one_k_point_ev": 1.897, "largest_force_left_ev_angstrom": 0.11, "structure_from_learned_potential": {"lattice_angstrom": [[9.228, 5.328, 0.0], [-9.228, 5.328, 0.0], [0.0, 0.0, 46.616]], "sites_fractional": [["Si", 0.0004, 0.4989, 0.5873], ["Si", 0.1645, 0.8316, 0.5885], ["Si", 0.998, 0.9972, 0.5888], ["Si", 0.1666, 0.3323, 0.5892], ["Si", 0.3347, 0.6656, 0.5883], ["Si", 0.3321, 0.167, 0.5879], ["Si", 0.5011, 0.4976, 0.5895], ["Si", 0.6652, 0.8359, 0.5899], ["Si", 0.4951, 0.999, 0.5872], ["Si", 0.6688, 0.3321, 0.5875], ["Si", 0.8356, 0.6613, 0.5893], ["Si", 0.8314, 0.167, 0.5897], ["C", 0.168, 0.6668, 0.5746], ["C", 0.3291, 0.9991, 0.574], ["C", 0.1646, 0.1654, 0.5748], ["C", 0.3343, 0.4984, 0.5752], ["C", 0.4994, 0.8328, 0.5745], ["C", 0.5011, 0.3328, 0.5745], ["C", 0.6679, 0.6671, 0.5763], ["C", 0.8323, 0.0004, 0.5754], ["C", 0.6659, 0.1649, 0.5744], ["C", 0.8337, 0.4981, 0.5737], ["C", 0.9983, 0.8307, 0.5749], ["C", 0.9996, 0.331, 0.5749], ["Si", 0.1666, 0.6664, 0.5341], ["Si", 0.3322, 0.9998, 0.5339], ["Si", 0.166, 0.1664, 0.5343], ["Si", 0.3336, 0.4995, 0.5344], ["Si", 0.5001, 0.8331, 0.5341], ["Si", 0.5002, 0.3334, 0.5341], ["Si", 0.6669, 0.6669, 0.5349], ["Si", 0.833, 0.0001, 0.5346], ["Si", 0.6668, 0.1663, 0.5341], ["Si", 0.8338, 0.4998, 0.5337], ["Si", 0.9995, 0.8329, 0.5343], ["Si", 0.9998, 0.3331, 0.5343], ["C", 0.1667, 0.5, 0.5205], ["C", 0.3333, 0.8333, 0.5205], ["C", 0.1667, 1.0, 0.5205], ["C", 0.3333, 0.3333, 0.5205], ["C", 0.5, 0.6667, 0.5205], ["C", 0.5, 0.1667, 0.5205], ["C", 0.6667, 0.5, 0.5205], ["C", 0.8333, 0.8333, 0.5205], ["C", 0.6667, 1.0, 0.5205], ["C", 0.8333, 0.3333, 0.5205], ["C", 0.0, 0.6667, 0.5205], ["C", 0.0, 0.1667, 0.5205], ["Si", 0.1667, 0.5, 0.4798], ["Si", 0.3333, 0.8333, 0.4798], ["Si", 0.1667, 1.0, 0.4798], ["Si", 0.3333, 0.3333, 0.4798], ["Si", 0.5, 0.6667, 0.4798], ["Si", 0.5, 0.1667, 0.4798], ["Si", 0.6667, 0.5, 0.4798], ["Si", 0.8333, 0.8333, 0.4798], ["Si", 0.6667, 1.0, 0.4798], ["Si", 0.8333, 0.3333, 0.4798], ["Si", 0.0, 0.6667, 0.4798], ["Si", 0.0, 0.1667, 0.4798], ["C", 0.1667, 0.6667, 0.4663], ["C", 0.3333, 0.0, 0.4663], ["C", 0.1667, 0.1667, 0.4663], ["C", 0.3333, 0.5, 0.4663], ["C", 0.5, 0.8333, 0.4663], ["C", 0.5, 0.3333, 0.4663], ["C", 0.6667, 0.6667, 0.4663], ["C", 0.8333, 0.0, 0.4663], ["C", 0.6667, 0.1667, 0.4663], ["C", 0.8333, 0.5, 0.4663], ["C", 0.0, 0.8333, 0.4663], ["C", 0.0, 0.3333, 0.4663], ["Si", 0.1667, 0.6667, 0.4258], ["Si", 0.3333, 0.0, 0.4258], ["Si", 0.1667, 0.1667, 0.4258], ["Si", 0.3333, 0.5, 0.4258], ["Si", 0.5, 0.8333, 0.4258], ["Si", 0.5, 0.3333, 0.4258], ["Si", 0.6667, 0.6667, 0.4258], ["Si", 0.8333, 0.0, 0.4258], ["Si", 0.6667, 0.1667, 0.4258], ["Si", 0.8333, 0.5, 0.4258], ["Si", 0.0, 0.8333, 0.4258], ["Si", 0.0, 0.3333, 0.4258], ["C", 1.0, 0.5, 0.4124], ["C", 0.1667, 0.8333, 0.4124], ["C", 0.0, 0.0, 0.4124], ["C", 0.1667, 0.3333, 0.4124], ["C", 0.3333, 0.6667, 0.4124], ["C", 0.3333, 0.1667, 0.4124], ["C", 0.5, 0.5, 0.4124], ["C", 0.6667, 0.8333, 0.4124], ["C", 0.5, 1.0, 0.4124], ["C", 0.6667, 0.3333, 0.4124], ["C", 0.8333, 0.6667, 0.4124], ["C", 0.8333, 0.1667, 0.4124], ["Si", 1.0, 0.5, 0.3718], ["Si", 0.1667, 0.8333, 0.3718], ["Si", 0.0, 0.0, 0.3718], ["Si", 0.1667, 0.3333, 0.3718], ["Si", 0.3333, 0.6667, 0.3718], ["Si", 0.3333, 0.1667, 0.3718], ["Si", 0.5, 0.5, 0.3718], ["Si", 0.6667, 0.8333, 0.3718], ["Si", 0.5, 1.0, 0.3718], ["Si", 0.6667, 0.3333, 0.3718], ["Si", 0.8333, 0.6667, 0.3718], ["Si", 0.8333, 0.1667, 0.3718], ["C", 0.1667, 0.6667, 0.3583], ["C", 0.3333, 0.0, 0.3583], ["C", 0.1667, 0.1667, 0.3583], ["C", 0.3333, 0.5, 0.3583], ["C", 0.5, 0.8333, 0.3583], ["C", 0.5, 0.3333, 0.3583], ["C", 0.6667, 0.6667, 0.3583], ["C", 0.8333, 0.0, 0.3583], ["C", 0.6667, 0.1667, 0.3583], ["C", 0.8333, 0.5, 0.3583], ["C", 0.0, 0.8333, 0.3583], ["C", 0.0, 0.3333, 0.3583], ["H", 0.1667, 0.6667, 0.3353], ["H", 0.3333, 0.0, 0.3353], ["H", 0.1667, 0.1667, 0.3353], ["H", 0.3333, 0.5, 0.3353], ["H", 0.5, 0.8333, 0.3353], ["H", 0.5, 0.3333, 0.3353], ["H", 0.6667, 0.6667, 0.3353], ["H", 0.8333, 0.0, 0.3353], ["H", 0.6667, 0.1667, 0.3353], ["H", 0.8333, 0.5, 0.3353], ["H", 0.0, 0.8333, 0.3353], ["H", 0.0, 0.3333, 0.3353], ["Si", 0.9979, 0.4963, 0.9997], ["Si", 0.1679, 0.8367, 0.0001], ["Si", 0.0001, 0.0, 0.9983], ["Si", 0.1686, 0.3357, 0.998], ["Si", 0.3355, 0.6709, 0.9971], ["Si", 0.3325, 0.1681, 0.0015], ["Si", 0.5032, 0.5034, 0.998], ["Si", 0.6699, 0.8327, 0.9997], ["Si", 0.4961, 0.0061, 1.0], ["Si", 0.6646, 0.3324, 0.0001], ["Si", 0.8376, 0.6665, 0.0006], ["Si", 0.8292, 0.166, 0.9994], ["C", 0.1667, 0.6666, 0.0122], ["C", 0.3313, 0.0012, 0.0148], ["C", 0.1647, 0.1682, 0.0128], ["C", 0.3355, 0.5035, 0.0117], ["C", 0.5011, 0.8369, 0.012], ["C", 0.5002, 0.3363, 0.0132], ["C", 0.6683, 0.6662, 0.0134], ["C", 0.8343, 0.0013, 0.0128], ["C", 0.6652, 0.1674, 0.0139], ["C", 0.833, 0.4978, 0.0139], ["C", 0.0016, 0.8359, 0.0136], ["C", 1.0, 0.3313, 0.0129], ["Si", 0.1669, 0.6665, 0.0533], ["Si", 0.3329, 0.0004, 0.0546], ["Si", 0.1663, 0.1669, 0.0536], ["Si", 0.3338, 0.5009, 0.053], ["Si", 0.4999, 0.8337, 0.0532], ["Si", 0.4997, 0.3339, 0.0538], ["Si", 0.6666, 0.6663, 0.0538], ["Si", 0.8337, 0.0003, 0.0535], ["Si", 0.6666, 0.1667, 0.054], ["Si", 0.8333, 0.4994, 0.054], ["Si", 0.0004, 0.8342, 0.0539], ["Si", 0.0001, 0.3328, 0.0535], ["C", 0.1667, 0.5, 0.0674], ["C", 0.3333, 0.8333, 0.0674], ["C", 0.1667, 1.0, 0.0674], ["C", 0.3333, 0.3333, 0.0674], ["C", 0.5, 0.6667, 0.0674], ["C", 0.5, 0.1667, 0.0674], ["C", 0.6667, 0.5, 0.0674], ["C", 0.8333, 0.8333, 0.0674], ["C", 0.6667, 1.0, 0.0674], ["C", 0.8333, 0.3333, 0.0674], ["C", 0.0, 0.6667, 0.0674], ["C", 0.0, 0.1667, 0.0674], ["Si", 0.1667, 0.5, 0.108], ["Si", 0.3333, 0.8333, 0.108], ["Si", 0.1667, 1.0, 0.108], ["Si", 0.3333, 0.3333, 0.108], ["Si", 0.5, 0.6667, 0.108], ["Si", 0.5, 0.1667, 0.108], ["Si", 0.6667, 0.5, 0.108], ["Si", 0.8333, 0.8333, 0.108], ["Si", 0.6667, 1.0, 0.108], ["Si", 0.8333, 0.3333, 0.108], ["Si", 0.0, 0.6667, 0.108], ["Si", 0.0, 0.1667, 0.108], ["C", 0.1667, 0.6667, 0.1216], ["C", 0.3333, 0.0, 0.1216], ["C", 0.1667, 0.1667, 0.1216], ["C", 0.3333, 0.5, 0.1216], ["C", 0.5, 0.8333, 0.1216], ["C", 0.5, 0.3333, 0.1216], ["C", 0.6667, 0.6667, 0.1216], ["C", 0.8333, 0.0, 0.1216], ["C", 0.6667, 0.1667, 0.1216], ["C", 0.8333, 0.5, 0.1216], ["C", 0.0, 0.8333, 0.1216], ["C", 0.0, 0.3333, 0.1216], ["Si", 0.1667, 0.6667, 0.162], ["Si", 0.3333, 0.0, 0.162], ["Si", 0.1667, 0.1667, 0.162], ["Si", 0.3333, 0.5, 0.162], ["Si", 0.5, 0.8333, 0.162], ["Si", 0.5, 0.3333, 0.162], ["Si", 0.6667, 0.6667, 0.162], ["Si", 0.8333, 0.0, 0.162], ["Si", 0.6667, 0.1667, 0.162], ["Si", 0.8333, 0.5, 0.162], ["Si", 0.0, 0.8333, 0.162], ["Si", 0.0, 0.3333, 0.162], ["C", 1.0, 0.5, 0.1754], ["C", 0.1667, 0.8333, 0.1754], ["C", 0.0, 0.0, 0.1754], ["C", 0.1667, 0.3333, 0.1754], ["C", 0.3333, 0.6667, 0.1754], ["C", 0.3333, 0.1667, 0.1754], ["C", 0.5, 0.5, 0.1754], ["C", 0.6667, 0.8333, 0.1754], ["C", 0.5, 1.0, 0.1754], ["C", 0.6667, 0.3333, 0.1754], ["C", 0.8333, 0.6667, 0.1754], ["C", 0.8333, 0.1667, 0.1754], ["Si", 1.0, 0.5, 0.216], ["Si", 0.1667, 0.8333, 0.216], ["Si", 0.0, 0.0, 0.216], ["Si", 0.1667, 0.3333, 0.216], ["Si", 0.3333, 0.6667, 0.216], ["Si", 0.3333, 0.1667, 0.216], ["Si", 0.5, 0.5, 0.216], ["Si", 0.6667, 0.8333, 0.216], ["Si", 0.5, 1.0, 0.216], ["Si", 0.6667, 0.3333, 0.216], ["Si", 0.8333, 0.6667, 0.216], ["Si", 0.8333, 0.1667, 0.216], ["C", 0.1667, 0.6667, 0.2296], ["C", 0.3333, 0.0, 0.2296], ["C", 0.1667, 0.1667, 0.2296], ["C", 0.3333, 0.5, 0.2296], ["C", 0.5, 0.8333, 0.2296], ["C", 0.5, 0.3333, 0.2296], ["C", 0.6667, 0.6667, 0.2296], ["C", 0.8333, 0.0, 0.2296], ["C", 0.6667, 0.1667, 0.2296], ["C", 0.8333, 0.5, 0.2296], ["C", 0.0, 0.8333, 0.2296], ["C", 0.0, 0.3333, 0.2296], ["H", 0.1667, 0.6667, 0.2525], ["H", 0.3333, 0.0, 0.2525], ["H", 0.1667, 0.1667, 0.2525], ["H", 0.3333, 0.5, 0.2525], ["H", 0.5, 0.8333, 0.2525], ["H", 0.5, 0.3333, 0.2525], ["H", 0.6667, 0.6667, 0.2525], ["H", 0.8333, 0.0, 0.2525], ["H", 0.6667, 0.1667, 0.2525], ["H", 0.8333, 0.5, 0.2525], ["H", 0.0, 0.8333, 0.2525], ["H", 0.0, 0.3333, 0.2525], ["O", 0.1626, 0.2963, 0.8957], ["O", 0.4309, 0.3041, 0.9135], ["O", 0.6767, 0.3367, 0.6224], ["O", 0.8442, 0.9391, 0.8383], ["O", 0.8973, 0.5524, 0.7048], ["O", 0.3941, 0.467, 0.852], ["O", 0.6572, 0.3264, 0.9652], ["O", 0.3271, 0.8543, 0.6755], ["Mg", 0.3302, 0.2946, 0.8764], ["Mg", 0.8156, 0.5575, 0.8767], ["O", 0.1061, 0.5188, 0.6667], ["La", 0.0218, 0.9031, 0.8607], ["Mg", 0.6894, 0.8522, 0.8715], ["O", 0.067, 0.8823, 0.9113], ["O", 0.3358, 0.1759, 0.6228], ["La", 0.0574, 0.3986, 0.8661], ["La", 0.3008, 0.0595, 0.9333], ["O", 0.8892, 0.3212, 0.7489], ["La", 0.3409, 0.5112, 0.9262], ["O", 0.0079, 0.6722, 0.8569], ["O", 0.001, 0.0016, 0.9632], ["La", 0.7731, 0.7588, 0.6565], ["O", 0.268, 0.1088, 0.8573], ["O", 0.4969, 0.7334, 0.8995], ["Mg", 0.5119, 0.3171, 0.6426], ["La", 0.591, 0.0036, 0.6608], ["O", 0.3138, 0.8719, 0.8183], ["La", 0.2934, 0.4684, 0.8027], ["O", 0.6965, 0.8814, 0.6952], ["La", 0.2405, 0.0079, 0.6603], ["La", 0.7476, 0.4525, 0.7472], ["O", 0.6711, 0.3953, 0.8537], ["La", 0.3417, 0.5088, 0.6599], ["O", 0.2593, 0.0263, 0.7165], ["O", 0.1987, 0.5809, 0.8332], ["La", 0.9814, 0.1657, 0.93], ["O", 0.1782, 0.8484, 0.9653], ["La", 0.6053, 0.5485, 0.8294], ["La", 0.5671, 0.9155, 0.9345], ["O", 0.2042, 0.2913, 0.6871], ["La", 0.2514, 0.2362, 0.7318], ["O", 0.3354, 0.6637, 0.6232], ["O", 0.9873, 0.4822, 0.9646], ["La", 0.5407, 0.9319, 0.8018], ["O", 0.7929, 0.064, 0.7856], ["Mg", 0.6016, 0.4227, 0.9377], ["La", 0.3375, 0.7778, 0.868], ["La", 0.096, 0.4989, 0.7201], ["O", 0.9982, 0.9173, 0.68], ["O", 0.3428, 0.679, 0.9618], ["La", 0.0768, 0.6815, 0.807], ["O", 0.6635, 0.846, 0.6251], ["O", 0.8139, 0.5171, 0.7963], ["O", 0.7914, 0.9634, 0.907], ["O", 0.7993, 0.5146, 0.9176], ["O", 0.353, 0.6427, 0.711], ["O", 0.5716, 0.5698, 0.6828], ["La", 0.7782, 0.0843, 0.7278], ["O", 0.5131, 0.5068, 0.9627], ["O", 0.4305, 0.3583, 0.7991], ["O", 0.8335, 0.2118, 0.6843], ["O", 0.4819, 0.9986, 0.6215], ["Mg", 0.3419, 0.8281, 0.7173], ["Mg", 0.7363, 0.3379, 0.8178], ["O", 0.1838, 0.5853, 0.9009], ["La", 0.065, 0.6667, 0.9314], ["O", 0.7936, 0.7065, 0.7466], ["O", 0.8416, 0.6446, 0.6239], ["O", 0.852, 0.6662, 0.9663], ["Mg", 0.9967, 0.2382, 0.773], ["La", 0.3256, 0.1123, 0.811], ["Mg", 0.2129, 0.7065, 0.6465], ["O", 0.0723, 0.2655, 0.8135], ["O", 0.5005, 0.4863, 0.6247], ["La", 0.8501, 0.874, 0.7866], ["O", 0.172, 0.3358, 0.963], ["La", 0.57, 0.6731, 0.7237], ["O", 0.6786, 0.8284, 0.9649], ["Mg", 0.4735, 0.1423, 0.7145], ["O", 0.4247, 0.9827, 0.9033], ["O", 0.9963, 0.9926, 0.6237], ["Mg", 0.8151, 0.3416, 0.9421], ["Mg", 0.8754, 0.1237, 0.8252], ["O", 0.5093, 0.3176, 0.7349], ["O", 0.5071, 0.1839, 0.6733], ["O", 0.5607, 0.1552, 0.8111], ["La", 0.0206, 0.8212, 0.7224], ["O", 0.816, 0.1688, 0.9643], ["O", 0.5312, 0.0014, 0.7285], ["La", 0.6344, 0.1747, 0.8736], ["O", 0.7579, 0.7058, 0.8752], ["O", 0.163, 0.8253, 0.6235], ["La", 0.8148, 0.7773, 0.9288], ["O", 0.0581, 0.8898, 0.8075], ["O", 0.1605, 0.7209, 0.7425], ["La", 0.8633, 0.4204, 0.658], ["O", 0.8336, 0.262, 0.8423], ["O", 0.8401, 0.2672, 0.9051], ["O", 0.1652, 0.3304, 0.6243], ["O", 0.8318, 0.1756, 0.6249], ["O", 0.5792, 0.9385, 0.8521], ["O", 0.4795, 0.0202, 0.9655], ["La", 0.0017, 0.1578, 0.6572], ["O", 0.577, 0.7188, 0.7949], ["O", 0.1874, 0.3906, 0.7563], ["O", 0.9993, 0.0649, 0.7489]]}, "structure_after_r2scan": {"lattice_angstrom": [[9.228, 5.328, 0.0], [-9.228, 5.328, 0.0], [0.0, 0.0, 46.616]], "sites_fractional": [["Si", 0.0006, 0.4989, 0.5797], ["Si", 0.1646, 0.8336, 0.5885], ["Si", 0.998, 0.9976, 0.5888], ["Si", 0.1688, 0.3325, 0.589], ["Si", 0.3364, 0.6652, 0.5885], ["Si", 0.3321, 0.1666, 0.5878], ["Si", 0.5015, 0.4976, 0.5893], ["Si", 0.6652, 0.836, 0.5897], ["Si", 0.4946, 0.9987, 0.5873], ["Si", 0.6676, 0.3301, 0.5875], ["Si", 0.8364, 0.6632, 0.5891], ["Si", 0.8288, 0.1647, 0.5894], ["C", 0.1685, 0.667, 0.5747], ["C", 0.3292, 0.9989, 0.574], ["C", 0.1648, 0.1655, 0.5747], ["C", 0.3348, 0.4986, 0.5751], ["C", 0.4989, 0.8325, 0.5746], ["C", 0.5014, 0.3327, 0.5745], ["C", 0.6683, 0.6671, 0.5764], ["C", 0.8324, 0.0005, 0.5753], ["C", 0.6653, 0.1643, 0.5743], ["C", 0.8331, 0.4978, 0.5735], ["C", 0.9986, 0.8314, 0.5748], ["C", 0.9997, 0.3308, 0.575], ["Si", 0.1677, 0.6675, 0.5332], ["Si", 0.3321, 0.0001, 0.534], ["Si", 0.1665, 0.1664, 0.5343], ["Si", 0.3344, 0.4996, 0.5344], ["Si", 0.5004, 0.833, 0.5343], ["Si", 0.4999, 0.3329, 0.5342], ["Si", 0.6671, 0.6674, 0.535], ["Si", 0.8325, 0.9997, 0.5347], ["Si", 0.666, 0.1655, 0.5341], ["Si", 0.8325, 0.4997, 0.5329], ["Si", 0.9996, 0.8337, 0.5344], ["Si", 0.9997, 0.3319, 0.5334], ["C", 0.1667, 0.5, 0.5205], ["C", 0.3333, 0.8333, 0.5205], ["C", 0.1667, 1.0, 0.5205], ["C", 0.3333, 0.3333, 0.5205], ["C", 0.5, 0.6667, 0.5205], ["C", 0.5, 0.1667, 0.5205], ["C", 0.6667, 0.5, 0.5205], ["C", 0.8333, 0.8333, 0.5205], ["C", 0.6667, 1.0, 0.5205], ["C", 0.8333, 0.3333, 0.5205], ["C", 0.0, 0.6667, 0.5205], ["C", 0.0, 0.1667, 0.5205], ["Si", 0.1667, 0.5, 0.4798], ["Si", 0.3333, 0.8333, 0.4798], ["Si", 0.1667, 1.0, 0.4798], ["Si", 0.3333, 0.3333, 0.4798], ["Si", 0.5, 0.6667, 0.4798], ["Si", 0.5, 0.1667, 0.4798], ["Si", 0.6667, 0.5, 0.4798], ["Si", 0.8333, 0.8333, 0.4798], ["Si", 0.6667, 1.0, 0.4798], ["Si", 0.8333, 0.3333, 0.4798], ["Si", 0.0, 0.6667, 0.4798], ["Si", 0.0, 0.1667, 0.4798], ["C", 0.1667, 0.6667, 0.4663], ["C", 0.3333, 0.0, 0.4663], ["C", 0.1667, 0.1667, 0.4663], ["C", 0.3333, 0.5, 0.4663], ["C", 0.5, 0.8333, 0.4663], ["C", 0.5, 0.3333, 0.4663], ["C", 0.6667, 0.6667, 0.4663], ["C", 0.8333, 0.0, 0.4663], ["C", 0.6667, 0.1667, 0.4663], ["C", 0.8333, 0.5, 0.4663], ["C", 0.0, 0.8333, 0.4663], ["C", 0.0, 0.3333, 0.4663], ["Si", 0.1667, 0.6667, 0.4258], ["Si", 0.3333, 0.0, 0.4258], ["Si", 0.1667, 0.1667, 0.4258], ["Si", 0.3333, 0.5, 0.4258], ["Si", 0.5, 0.8333, 0.4258], ["Si", 0.5, 0.3333, 0.4258], ["Si", 0.6667, 0.6667, 0.4258], ["Si", 0.8333, 0.0, 0.4258], ["Si", 0.6667, 0.1667, 0.4258], ["Si", 0.8333, 0.5, 0.4258], ["Si", 0.0, 0.8333, 0.4258], ["Si", 0.0, 0.3333, 0.4258], ["C", 1.0, 0.5, 0.4124], ["C", 0.1667, 0.8333, 0.4124], ["C", 0.0, 0.0, 0.4124], ["C", 0.1667, 0.3333, 0.4124], ["C", 0.3333, 0.6667, 0.4124], ["C", 0.3333, 0.1667, 0.4124], ["C", 0.5, 0.5, 0.4124], ["C", 0.6667, 0.8333, 0.4124], ["C", 0.5, 1.0, 0.4124], ["C", 0.6667, 0.3333, 0.4124], ["C", 0.8333, 0.6667, 0.4124], ["C", 0.8333, 0.1667, 0.4124], ["Si", 1.0, 0.5, 0.3718], ["Si", 0.1667, 0.8333, 0.3718], ["Si", 0.0, 0.0, 0.3718], ["Si", 0.1667, 0.3333, 0.3718], ["Si", 0.3333, 0.6667, 0.3718], ["Si", 0.3333, 0.1667, 0.3718], ["Si", 0.5, 0.5, 0.3718], ["Si", 0.6667, 0.8333, 0.3718], ["Si", 0.5, 1.0, 0.3718], ["Si", 0.6667, 0.3333, 0.3718], ["Si", 0.8333, 0.6667, 0.3718], ["Si", 0.8333, 0.1667, 0.3718], ["C", 0.1667, 0.6667, 0.3583], ["C", 0.3333, 0.0, 0.3583], ["C", 0.1667, 0.1667, 0.3583], ["C", 0.3333, 0.5, 0.3583], ["C", 0.5, 0.8333, 0.3583], ["C", 0.5, 0.3333, 0.3583], ["C", 0.6667, 0.6667, 0.3583], ["C", 0.8333, 0.0, 0.3583], ["C", 0.6667, 0.1667, 0.3583], ["C", 0.8333, 0.5, 0.3583], ["C", 0.0, 0.8333, 0.3583], ["C", 0.0, 0.3333, 0.3583], ["H", 0.1667, 0.6667, 0.3353], ["H", 0.3333, 0.0, 0.3353], ["H", 0.1667, 0.1667, 0.3353], ["H", 0.3333, 0.5, 0.3353], ["H", 0.5, 0.8333, 0.3353], ["H", 0.5, 0.3333, 0.3353], ["H", 0.6667, 0.6667, 0.3353], ["H", 0.8333, 0.0, 0.3353], ["H", 0.6667, 0.1667, 0.3353], ["H", 0.8333, 0.5, 0.3353], ["H", 0.0, 0.8333, 0.3353], ["H", 0.0, 0.3333, 0.3353], ["Si", 0.9963, 0.4943, 0.9998], ["Si", 0.1645, 0.8342, 0.0002], ["Si", 0.9974, 0.9975, 0.9983], ["Si", 0.1701, 0.3375, 0.9982], ["Si", 0.3317, 0.669, 0.9973], ["Si", 0.3326, 0.1678, 0.0087], ["Si", 0.5032, 0.5046, 0.9977], ["Si", 0.6682, 0.833, 0.9989], ["Si", 0.4981, 0.0045, 0.9995], ["Si", 0.6656, 0.3314, 0.0006], ["Si", 0.8364, 0.665, 0.0004], ["Si", 0.8306, 0.1654, 0.0003], ["C", 0.1645, 0.6657, 0.0124], ["C", 0.3317, 1.0, 0.0146], ["C", 0.1646, 0.1671, 0.0127], ["C", 0.3359, 0.5035, 0.0118], ["C", 0.4994, 0.8353, 0.0117], ["C", 0.5, 0.3363, 0.0133], ["C", 0.668, 0.6665, 0.0129], ["C", 0.8334, 0.9997, 0.013], ["C", 0.665, 0.1664, 0.0141], ["C", 0.8322, 0.4971, 0.0141], ["C", 1.0, 0.8348, 0.0136], ["C", 0.0013, 0.3313, 0.0132], ["Si", 0.1658, 0.6658, 0.0533], ["Si", 0.333, 0.9992, 0.0552], ["Si", 0.1651, 0.1664, 0.0545], ["Si", 0.334, 0.5016, 0.0529], ["Si", 0.5002, 0.8335, 0.0529], ["Si", 0.5007, 0.3349, 0.0548], ["Si", 0.6664, 0.6668, 0.0534], ["Si", 0.833, 0.9992, 0.0535], ["Si", 0.6669, 0.1663, 0.054], ["Si", 0.8336, 0.4992, 0.054], ["Si", 0.9993, 0.8333, 0.0538], ["Si", 0.0005, 0.3333, 0.0536], ["C", 0.1667, 0.5, 0.0674], ["C", 0.3333, 0.8333, 0.0674], ["C", 0.1667, 1.0, 0.0674], ["C", 0.3333, 0.3333, 0.0674], ["C", 0.5, 0.6667, 0.0674], ["C", 0.5, 0.1667, 0.0674], ["C", 0.6667, 0.5, 0.0674], ["C", 0.8333, 0.8333, 0.0674], ["C", 0.6667, 1.0, 0.0674], ["C", 0.8333, 0.3333, 0.0674], ["C", 0.0, 0.6667, 0.0674], ["C", 0.0, 0.1667, 0.0674], ["Si", 0.1667, 0.5, 0.108], ["Si", 0.3333, 0.8333, 0.108], ["Si", 0.1667, 1.0, 0.108], ["Si", 0.3333, 0.3333, 0.108], ["Si", 0.5, 0.6667, 0.108], ["Si", 0.5, 0.1667, 0.108], ["Si", 0.6667, 0.5, 0.108], ["Si", 0.8333, 0.8333, 0.108], ["Si", 0.6667, 1.0, 0.108], ["Si", 0.8333, 0.3333, 0.108], ["Si", 0.0, 0.6667, 0.108], ["Si", 0.0, 0.1667, 0.108], ["C", 0.1667, 0.6667, 0.1216], ["C", 0.3333, 0.0, 0.1216], ["C", 0.1667, 0.1667, 0.1216], ["C", 0.3333, 0.5, 0.1216], ["C", 0.5, 0.8333, 0.1216], ["C", 0.5, 0.3333, 0.1216], ["C", 0.6667, 0.6667, 0.1216], ["C", 0.8333, 0.0, 0.1216], ["C", 0.6667, 0.1667, 0.1216], ["C", 0.8333, 0.5, 0.1216], ["C", 0.0, 0.8333, 0.1216], ["C", 0.0, 0.3333, 0.1216], ["Si", 0.1667, 0.6667, 0.162], ["Si", 0.3333, 0.0, 0.162], ["Si", 0.1667, 0.1667, 0.162], ["Si", 0.3333, 0.5, 0.162], ["Si", 0.5, 0.8333, 0.162], ["Si", 0.5, 0.3333, 0.162], ["Si", 0.6667, 0.6667, 0.162], ["Si", 0.8333, 0.0, 0.162], ["Si", 0.6667, 0.1667, 0.162], ["Si", 0.8333, 0.5, 0.162], ["Si", 0.0, 0.8333, 0.162], ["Si", 0.0, 0.3333, 0.162], ["C", 1.0, 0.5, 0.1754], ["C", 0.1667, 0.8333, 0.1754], ["C", 0.0, 0.0, 0.1754], ["C", 0.1667, 0.3333, 0.1754], ["C", 0.3333, 0.6667, 0.1754], ["C", 0.3333, 0.1667, 0.1754], ["C", 0.5, 0.5, 0.1754], ["C", 0.6667, 0.8333, 0.1754], ["C", 0.5, 1.0, 0.1754], ["C", 0.6667, 0.3333, 0.1754], ["C", 0.8333, 0.6667, 0.1754], ["C", 0.8333, 0.1667, 0.1754], ["Si", 1.0, 0.5, 0.216], ["Si", 0.1667, 0.8333, 0.216], ["Si", 0.0, 0.0, 0.216], ["Si", 0.1667, 0.3333, 0.216], ["Si", 0.3333, 0.6667, 0.216], ["Si", 0.3333, 0.1667, 0.216], ["Si", 0.5, 0.5, 0.216], ["Si", 0.6667, 0.8333, 0.216], ["Si", 0.5, 1.0, 0.216], ["Si", 0.6667, 0.3333, 0.216], ["Si", 0.8333, 0.6667, 0.216], ["Si", 0.8333, 0.1667, 0.216], ["C", 0.1667, 0.6667, 0.2296], ["C", 0.3333, 0.0, 0.2296], ["C", 0.1667, 0.1667, 0.2296], ["C", 0.3333, 0.5, 0.2296], ["C", 0.5, 0.8333, 0.2296], ["C", 0.5, 0.3333, 0.2296], ["C", 0.6667, 0.6667, 0.2296], ["C", 0.8333, 0.0, 0.2296], ["C", 0.6667, 0.1667, 0.2296], ["C", 0.8333, 0.5, 0.2296], ["C", 0.0, 0.8333, 0.2296], ["C", 0.0, 0.3333, 0.2296], ["H", 0.1667, 0.6667, 0.2525], ["H", 0.3333, 0.0, 0.2525], ["H", 0.1667, 0.1667, 0.2525], ["H", 0.3333, 0.5, 0.2525], ["H", 0.5, 0.8333, 0.2525], ["H", 0.5, 0.3333, 0.2525], ["H", 0.6667, 0.6667, 0.2525], ["H", 0.8333, 0.0, 0.2525], ["H", 0.6667, 0.1667, 0.2525], ["H", 0.8333, 0.5, 0.2525], ["H", 0.0, 0.8333, 0.2525], ["H", 0.0, 0.3333, 0.2525], ["O", 0.1736, 0.2958, 0.8978], ["O", 0.4509, 0.2945, 0.9122], ["O", 0.6803, 0.3399, 0.6222], ["O", 0.8489, 0.943, 0.8378], ["O", 0.8927, 0.5505, 0.7066], ["O", 0.3823, 0.4671, 0.8541], ["O", 0.654, 0.3262, 0.966], ["O", 0.3291, 0.8562, 0.6752], ["Mg", 0.3394, 0.2956, 0.8781], ["Mg", 0.8337, 0.5651, 0.8765], ["O", 0.0917, 0.5147, 0.6657], ["La", 0.0301, 0.9119, 0.8613], ["Mg", 0.7038, 0.8638, 0.8717], ["O", 0.0732, 0.8767, 0.9113], ["O", 0.3357, 0.1755, 0.6227], ["La", 0.1004, 0.402, 0.8606], ["La", 0.3026, 0.0543, 0.9319], ["O", 0.8931, 0.3234, 0.7489], ["La", 0.3507, 0.5273, 0.9267], ["O", 0.0226, 0.6878, 0.856], ["O", 0.002, 0.0046, 0.9632], ["La", 0.7761, 0.7605, 0.6555], ["O", 0.2807, 0.115, 0.8579], ["O", 0.5179, 0.7481, 0.9009], ["Mg", 0.5128, 0.3168, 0.642], ["La", 0.5927, 0.0032, 0.6606], ["O", 0.3245, 0.8884, 0.8192], ["La", 0.3141, 0.4869, 0.7981], ["O", 0.706, 0.8889, 0.6929], ["La", 0.2409, 0.0073, 0.6601], ["La", 0.7443, 0.4541, 0.75], ["O", 0.6799, 0.41, 0.8539], ["La", 0.3429, 0.507, 0.6596], ["O", 0.2636, 0.0236, 0.7159], ["O", 0.2183, 0.594, 0.8295], ["La", 0.988, 0.174, 0.9306], ["O", 0.1774, 0.8517, 0.9657], ["La", 0.6045, 0.5582, 0.8337], ["La", 0.6004, 0.9544, 0.9317], ["O", 0.2079, 0.2849, 0.6854], ["La", 0.2536, 0.233, 0.7307], ["O", 0.3315, 0.661, 0.6233], ["O", 0.9841, 0.4756, 0.9647], ["La", 0.5491, 0.9405, 0.8028], ["O", 0.7998, 0.0706, 0.7864], ["Mg", 0.611, 0.4255, 0.9371], ["La", 0.3447, 0.7825, 0.8679], ["La", 0.0961, 0.5011, 0.7201], ["O", 0.0009, 0.9037, 0.6797], ["O", 0.3259, 0.6692, 0.9622], ["La", 0.0878, 0.6956, 0.8065], ["O", 0.6628, 0.8464, 0.6249], ["O", 0.8321, 0.5258, 0.7968], ["O", 0.8315, 0.9729, 0.9046], ["O", 0.8133, 0.5087, 0.9171], ["O", 0.3544, 0.6427, 0.7088], ["O", 0.5745, 0.5719, 0.6825], ["La", 0.7824, 0.0874, 0.7286], ["O", 0.5128, 0.5029, 0.9625], ["O", 0.4437, 0.3732, 0.8003], ["O", 0.8341, 0.2129, 0.6849], ["O", 0.4807, 0.9998, 0.6215], ["Mg", 0.3424, 0.8303, 0.717], ["Mg", 0.7549, 0.3518, 0.8201], ["O", 0.1886, 0.5818, 0.8998], ["La", 0.0742, 0.6633, 0.9321], ["O", 0.7916, 0.708, 0.7476], ["O", 0.8451, 0.6434, 0.6235], ["O", 0.8502, 0.661, 0.9661], ["Mg", 0.0029, 0.2433, 0.7733], ["La", 0.3367, 0.123, 0.8113], ["Mg", 0.212, 0.7061, 0.6472], ["O", 0.0814, 0.2745, 0.8135], ["O", 0.5005, 0.4864, 0.6245], ["La", 0.8573, 0.8801, 0.7872], ["O", 0.1778, 0.335, 0.9633], ["La", 0.5759, 0.6838, 0.722], ["O", 0.6755, 0.8322, 0.9639], ["Mg", 0.4792, 0.1425, 0.7142], ["O", 0.4148, 0.973, 0.9028], ["O", 0.9944, 0.9927, 0.6237], ["Mg", 0.8069, 0.334, 0.9431], ["Mg", 0.8792, 0.1318, 0.8263], ["O", 0.5074, 0.3083, 0.7367], ["O", 0.5219, 0.1936, 0.6734], ["O", 0.5756, 0.1689, 0.8131], ["La", 0.0206, 0.8199, 0.7232], ["O", 0.8192, 0.1667, 0.9654], ["O", 0.5349, 0.9989, 0.7277], ["La", 0.6186, 0.1799, 0.873], ["O", 0.7647, 0.7073, 0.8753], ["O", 0.1627, 0.823, 0.6233], ["La", 0.8213, 0.781, 0.929], ["O", 0.0693, 0.9052, 0.8067], ["O", 0.164, 0.7216, 0.7428], ["La", 0.8449, 0.4162, 0.6627], ["O", 0.8515, 0.2766, 0.846], ["O", 0.7603, 0.1983, 0.9113], ["O", 0.1637, 0.3322, 0.6239], ["O", 0.8312, 0.1758, 0.6244], ["O", 0.5874, 0.9458, 0.8529], ["O", 0.4797, 0.0179, 0.9652], ["La", 0.9987, 0.161, 0.6565], ["O", 0.5703, 0.7206, 0.7959], ["O", 0.1916, 0.3916, 0.7548], ["O", 0.0018, 0.0668, 0.7485]]}, "definitions": "The barrier for holes is the channel's valence edge less the insulator's, and that for electrons is the insulator's conduction edge less the channel's. By our own rule, the glass's valence edge passes over one filled level for every 20 anions, which in oxides usually puts it 0.2 to 0.7 eV under the highest, and with nitrogen can put it further. Its conduction edge passes over up to as many empty levels that are spread over fewer than ten atoms.", "run_times": ["r²SCAN and HSE06 on the channel's crystal (8 atoms): 8 s on 16 vCPUs (Intel Xeon).", "melt, quench and vibrations of the glass with PET-MAD, 6 runs (101 atoms): 1,826 to 1,907 s each on 4 vCPUs (AMD EPYC).", "r²SCAN relaxation of the glass in the DFT code, 6 runs (101 atoms): 114 to 884 s each on 16 vCPUs (AMD EPYC, Intel Xeon).", "levels of the glass in the DFT code, once with HSE06 and twice with dielectric-dependent PBE0, 6 runs (101 atoms): 288 to 979 s each on 16 vCPUs (AMD EPYC, Intel Xeon).", "melt and quench of the insulator on the channel with PET-MAD, 10 runs (274 atoms): 724 to 2,111 s each on 16 vCPUs (AMD EPYC, Intel Xeon).", "r²SCAN relaxation of the stack in the DFT code, 10 runs (370 atoms): 243 to 831 s each on 16 vCPUs (AMD EPYC, Intel Xeon)."]}